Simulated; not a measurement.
{"formula": "C4H5N3O4S", "space_group": "P2_1/c", "property": "relaxed structure and formation energy", "method": {"name": "r²SCAN+rVV10", "program": "dft", "known_error": "On molecular and organic crystals with hydrogen in our tests, none with a Hubbard U, it put 14 formation energies 0.1 eV per atom below their measured enthalpies, and made volumes 5% too small, on average. Its competing phases and elements may have used any of our builds. Put on one zero, their energies agreed within 0.13 meV per atom in nine of ten, but about one magnetic run in fifty ended in another state."}, "notes": ["The hull is built from a list of measured and predicted phases of these elements, in the same method. Most of those were relaxed by a learned potential and then loosely by DFT, which in a few left the potential's cell as it was.", "The formation energy leaves out zero-point energy, which matters with so much hydrogen, and in our tests those of compounds rich in N–H bonds lay 0.06 to 0.19 eV per atom below their measured enthalpies.", "The cohesive energy is relative to free atoms, and not to free molecules.", "An organic compound can lie far above the hull and still keep, since its bonds change only over high barriers.", "The groups are judged by their atoms' distances, and leave out bonds to metals.", "A label such as C1 counts that element's sites, in the structure's order.", "The formation energy is relative to graphite, H₂ molecules, O₂ molecules, N₂ molecules and orthorhombic S₈.", "Our list of phases has no other structure of this formula, so none was compared.", "In a crystal of molecules, the gap in r²SCAN+rVV10 was typically 35 to 45% narrower than by G₀W₀ in our tests."], "structure": {"cell": {"a": 3.585, "b": 10.062, "c": 18.687, "beta": 96.36}, "sites": [["C", "4e", 0.0653, 0.1771, 0.3965], ["C", "4e", 0.2407, 0.0401, 0.3832], ["C", "4e", 0.2849, 0.0134, 0.0818], ["C", "4e", 0.3474, 0.1931, 0.1674], ["H", "4e", 0.0871, 0.6075, 0.0154], ["H", "4e", 0.2411, 0.5797, 0.5534], ["H", "4e", 0.2884, 0.2429, 0.7692], ["H", "4e", 0.4363, 0.691, 0.9127], ["H", "4e", 0.4446, 0.1238, 0.708], ["O", "4e", 0.0834, 0.2303, 0.8554], ["O", "4e", 0.1053, 0.689, 0.0449], ["O", "4e", 0.2043, 0.5479, 0.93], ["O", "4e", 0.4048, 0.0308, 0.3283], ["N", "4e", 0.3607, 0.2186, 0.7193], ["N", "4e", 0.416, 0.1174, 0.0534], ["N", "4e", 0.4479, 0.2189, 0.1017], ["S", "4e", 0.196, 0.0301, 0.1709]], "relaxed_in": "r²SCAN+rVV10", "before_relaxation": {"source": "a measured one from the Crystallography Open Database", "space_group": "P2_1/c", "cell": {"a": 3.685, "b": 10.062, "c": 18.96, "beta": 94.98}, "sites": [["C", "4e", 0.062, 0.1758, 0.3957], ["C", "4e", 0.2331, 0.0384, 0.3823], ["C", "4e", 0.2949, 0.0136, 0.0824], ["C", "4e", 0.3601, 0.1912, 0.1674], ["H", "4e", 0.098, 0.6206, 0.0232], ["H", "4e", 0.255, 0.5672, 0.558], ["H", "4e", 0.323, 0.2453, 0.7616], ["H", "4e", 0.431, 0.7042, 0.9086], ["H", "4e", 0.449, 0.1409, 0.7112], ["O", "4e", 0.0809, 0.2322, 0.8552], ["O", "4e", 0.107, 0.6882, 0.046], ["O", "4e", 0.201, 0.548, 0.9294], ["O", "4e", 0.3875, 0.0284, 0.3271], ["N", "4e", 0.3748, 0.2227, 0.7197], ["N", "4e", 0.427, 0.1172, 0.0541], ["N", "4e", 0.4608, 0.2184, 0.103], ["S", "4e", 0.2052, 0.0292, 0.1705]]}}, "values": {"formation_energy_eV_per_atom": -0.513, "energy_above_hull_meV_per_atom": 189, "cohesive_energy_eV_per_atom": 4.71, "band_gap_eV": 3.14, "gap_is_direct": true, "least_direct_gap_eV": 3.14, "density_g_per_cm3": 1.9, "volume_Å3_per_atom": 9.85, "magnetic_order": "none", "covalent_groups_of_non_metals_per_formula_unit": {"C2HO4": 1, "C2H4N3S": 1}, "dimensions_of_bonding": 0, "is_polar": false, "nearest_neighbours_Å": {"H–O": 0.99, "H–N": 1.02, "C–H": 1.08, "C–O": 1.21, "C–N": 1.29, "C–S": 1.73}, "neighbours": {"C1 and C2": "2 O at 1.21 to 1.32 Å (121 to 128° apart) and 1 C at 1.55 Å", "C3": "1 H at 1.08 Å, 1 N at 1.29 Å and 1 S at 1.74 Å (N–C–S 115°)", "C4": "2 N at 1.31 and 1.34 Å (124° apart) and 1 S at 1.73 Å", "H1": "1 O at 0.99 Å, facing 1 O at 1.80 Å (O–H···O 140°)", "H2": "1 C at 1.08 Å", "H3 and H5": "1 N at 1.02 to 1.03 Å, facing 1 O at 1.80 to 1.85 Å (N–H···O 160 to 170°)", "H4": "1 N at 1.05 Å, facing 1 O at 1.71 Å (N–H···O 174°)", "O1, O3 and O4": "1 C at 1.21 to 1.26 Å", "O2": "1 H at 0.99 Å and 1 C at 1.32 Å", "N1": "2 H at 1.02 and 1.03 Å (121° apart) and 1 C at 1.31 Å", "N2": "1 C at 1.29 Å and 1 N at 1.36 Å (C–N–N 110°)", "N3": "1 H at 1.05 Å, 1 C at 1.34 Å and 1 N at 1.36 Å (C–N–N 117°)", "S": "2 C at 1.73 and 1.74 Å (88° apart)"}, "lowest_mixture_of_other_formulas": [{"formula": "C3H3O3N3", "space_group": "C2/c", "share_of_atoms": 0.588, "formation_energy_eV_per_atom": -0.711, "structure_is_from": "the Materials Project"}, {"formula": "NH4HCO3", "space_group": "Pccn", "share_of_atoms": 0.294, "formation_energy_eV_per_atom": -0.965, "structure_is_from": "the Materials Project"}, {"formula": "C", "share_of_atoms": 0.059}, {"formula": "S", "share_of_atoms": 0.059}], "energy_above_that_mixture_meV_per_atom": 189}, "measured": ["Measured at 150 K: a = 3.685 Å, b = 10.062 Å, c = 18.960 Å and β = 94.98° (Matulková et al., Acta Crystallographica C, 2014; COD 2019655). The relaxed volume is 4.3% smaller. In the measured cell, the relaxed fractional coordinates put every atom but H within 0.07 Å of its measured place, and every H within 0.21 Å. A measured place of H is often rough, above all where it was found with X-rays, which hardly see H and put it too near the atom that it is bonded to.", "Measured: volume 10.30 Å³/atom (150 K, diffraction)."], "notes_on_the_results": {"notes": ["DFT reaches this structure both by itself and after a learned potential has taken the relaxation's first steps. No distortion of lower symmetry was looked for, except any that an order of spins or orbitals brings, so the crystal may be unstable against one.", "The strongest bonds, judged by their lengths, form separate C₂H₄N₃S and C₂HO₄ groups, and the shortest contact between those is H–O at 1.71 Å. Between atoms other than H it is O–O at 2.63 Å.", "The relaxed crystal is itself among the listed phases, and the Materials Project or the COD lists a sample in its space group.", "No moments survive from a start with parallel spins.", "The band gap is direct, at Γ."]}, "run_times": {"relaxation_and_ground_state": ["The learned potential PET-MAD, first guess at the structure, which DFT may not use (68 atoms): 27 s on 4 vCPUs (AMD EPYC).", "r²SCAN+rVV10 single point, 2 runs (68 atoms, 16 k-points, spin-polarised): 25 to 36 s each on 16 vCPUs (Intel Xeon).", "r²SCAN+rVV10 relaxation, 4 runs (68 atoms): from 17 s (16 k-points, 2 steps) to 43 s (16 k-points, 13 steps) on 16 vCPUs (Intel Xeon), summing to 2.1 min.", "r²SCAN+rVV10 single point with band energies, 2 runs (68 atoms, 16 k-points): 26 s (bands at 34 k-points) and 35 s (bands at 11 k-points) on 16 vCPUs (Intel Xeon).", "Together these used 68 vCPU-minutes."]}}